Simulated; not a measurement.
{"formula": "ScCo4B4", "space_group": "P4_2/nmc", "property": "relaxed structure and formation energy", "method": {"name": "r²SCAN", "program": "dft", "known_error": "On magnetic metals in our tests, it missed measured formation enthalpies by 0.08 eV per atom and volumes by 2% on average. Its competing phases and elements may have used any of our builds. Put on one zero, their energies agreed within 0.13 meV per atom in nine of ten, but about one magnetic run in fifty ended in another state."}, "notes": ["A learned potential took the relaxation's first steps, and DFT finished it. No distortion of lower symmetry was looked for, except any that an order of spins or orbitals brings, so the crystal may be unstable against one.", "The hull is built from a list of measured and predicted phases of these elements, in the same method. Most of those were relaxed by a learned potential and then loosely by DFT, which in a few left the potential's cell as it was.", "In our tests the cohesive energies of 22 transition metals missed by 0.4 eV per atom on average, and a compound carries its elements' errors in proportion.", "The states at the Fermi level are averaged over about 0.1 eV.", "The formation energy is relative to hcp Sc (ferromagnetic in r²SCAN, unlike the real metal; the moments lower that metal by about 40 meV per Sc atom), ferromagnetic fcc Co (lower in r²SCAN than its usual form) and α-rhombohedral B.", "Our list of phases has no other structure of this formula, so none was compared.", "r²SCAN puts the magnetic metals Cr, Fe and Co too low in energy beside many of their compounds, so one that has been made can seem unstable, most of all where that element is among its competing phases. In our tests, the formation energies of CoSb, Co₂P, Zr₂Co, HfCo₂, FeGe, FeSi and Cr₃Si lay about 0.1 to 0.2 eV per atom above measured ones, but those of Pt's alloys with Cr or Fe (CrPt₃, FePt, FePt₃ and Fe₃Pt) lay about as far below.", "r²SCAN can give a metal moments that are too large, or that the real one lacks, and can choose the wrong order."], "caution": "Some of these results are doubtful; see the notes after them.", "values": {"formation_energy_eV_per_atom": -0.436, "energy_above_hull_meV_per_atom": 3, "cohesive_energy_eV_per_atom": 5.74, "band_gap_eV": 0.0, "states_at_fermi_level_per_eV_per_atom": 0.32, "unenhanced_sommerfeld_coefficient_mJ_per_K2_per_mol_of_atoms": 0.75, "density_g_per_cm3": 6.54, "volume_Å3_per_atom": 9.15, "magnetic_order": "antiferromagnetic", "kind_of_order_is_decided_in_this_method": true, "net_moment_μB_per_formula_unit": 0.0, "dimensions_of_bonding": 3, "is_polar": false, "nearest_neighbours_Å": {"B–B": 1.74, "Co–B": 2.01, "Sc–Co": 2.74}, "neighbours": {"Sc": "12 Co (4 at 2.74 and 8 at 2.92 Å) and 12 B (4 at 2.81 and 8 at 2.83 Å)", "Co": "5 B (2 at 2.01, 1 at 2.04 and 2 at 2.06 Å), 4 Co (1 at 2.43, 1 at 2.50 and 2 at 2.53 Å) and 3 Sc (1 at 2.74 and 2 at 2.92 Å) [2 more Co at 2.90 Å]", "B": "1 B at 1.74 Å, 5 Co (2 at 2.01, 1 at 2.04 and 2 at 2.06 Å) and 3 Sc (1 at 2.81 and 2 at 2.83 Å)"}, "lowest_mixture_of_other_formulas": [{"formula": "Sc2CoB6", "space_group": "Pbam", "share_of_atoms": 0.5, "formation_energy_eV_per_atom": -0.752, "structure_is_from": "OQMD"}, {"formula": "Co", "share_of_atoms": 0.278}, {"formula": "CoB", "space_group": "Pnma", "share_of_atoms": 0.222, "formation_energy_eV_per_atom": -0.287, "structure_is_from": "the Materials Project"}], "energy_above_that_mixture_meV_per_atom": 3}, "structure": {"origin_choice": 2, "cell": {"a": 4.929, "c": 6.775}, "sites": [["Sc", "2a", 0.75, 0.25, 0.75], ["Co", "8g", 0.25, 0.5039, 0.6127], ["B", "8g", 0.25, 0.0734, 0.9089]], "relaxed_in": "r²SCAN", "before_relaxation": {"source": "a calculated one from the Alexandria database", "space_group": "P4_2/nmc", "origin_choice": 2, "cell": {"a": 4.945, "c": 6.837}, "sites": [["Sc", "2a", 0.75, 0.25, 0.75], ["Co", "8g", 0.25, 0.5031, 0.6106], ["B", "8g", 0.25, 0.074, 0.907]]}}, "notes_on_the_results": {"notes": ["The relaxed crystal is itself among the listed phases, one built by analogy with a form of LuCo₄B₄.", "In its magnetic order, a distortion shifts atoms by up to 0.04 Å, which is averaged out in the structure that is given."]}, "run_times": {"relaxation_and_ground_state": ["The learned potential PET-OMat, first guess at the structure, which DFT may not use (18 atoms): 7 s on 4 vCPUs (Intel Xeon).", "r²SCAN single point, 4 runs (18 atoms): from 14 s (64 k-points, spin-polarised) to 36 s (256 k-points, spin-polarised, light settings) on 4 vCPUs (AMD EPYC), summing to 88 s.", "r²SCAN single point, 26 runs (spin-polarised): from 15 s to 75 s (both of those: 18 atoms, 256 k-points, light settings) on 16 vCPUs, summing to 15 min.", "r²SCAN relaxation, 3 runs: from 9 s (18 atoms, 256 k-points, 7 steps) to 55 s (36 atoms, 147 k-points, spin-polarised, 7 steps) on 16 vCPUs (AMD EPYC), summing to 89 s.", "r²SCAN single point (18 atoms, 256 k-points, spin-polarised, light settings): 3.9 min on 4 vCPUs (AMD EPYC).", "r²SCAN single point, 8 runs (spin-polarised, light settings): from 40 s to 4.2 min (both of those: 36 atoms, 128 k-points) on 16 vCPUs (AMD EPYC), summing to 15 min.", "r²SCAN relaxation (18 atoms, 256 k-points, spin-polarised, 6 steps): 6.6 min on 16 vCPUs (AMD EPYC).", "r²SCAN relaxation (18 atoms, 256 k-points, spin-polarised, 2 steps): 3.7 min on 32 vCPUs (AMD EPYC).", "r²SCAN relaxation, with its SCF unconverged (18 atoms, 256 k-points, spin-polarised): 3.9 min on 16 vCPUs (AMD EPYC).", "r²SCAN single point with band energies (36 atoms, 245 k-points, bands at 126 k-points, spin-polarised): 64 s on 16 vCPUs (AMD EPYC).", "Together these used 14 vCPU-hours."]}}